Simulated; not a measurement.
{"formula": "W2MoSe6", "space_group": "P3m1", "property": "dielectric response", "method": {"name": "r²SCAN perturbation theory for the field, and r²SCAN+rVV10 finite displacements for the vibrations, at 0 K", "program": "dft", "known_error": "In our tests against measurements, in r²SCAN, electronic permittivities over 5, in transition metals' compounds, were typically 16% too high (12 crystals), and static ones under 20 in those compounds were 13% off (10, mostly measured at room temperature)."}, "notes": ["In our tests on crystals that have gaps under 1.5 eV and no Pb or Bi, the electronic permittivity was up to 40% off.", "The indices and the reflectance, at normal incidence, hold well below the gap and above the vibrations, and the polarisability is by Clausius and Mossotti's relation. A single permittivity is a mean over directions, and the single index and the reflectance follow from the mean electronic permittivity. The principal indices are listed lowest first, and the birefringence is their spread.", "Tensors have x along a and y in the plane of a and b, and a Born tensor is that of the atom at its site's listed position, with a row for each direction of the field. An element's sites are numbered in the structure's order.", "The listed frequencies are harmonic, at Γ and transverse, with each degenerate set given once. Stability away from Γ wasn't calculated.", "The values leave out spin–orbit coupling.", "The remaining notes are on the crystal's structure and ground state.", "The gap in r²SCAN+rVV10 is typically 20 to 30% too narrow, by our tests."], "caution": "Some of these results are doubtful; see the notes after them.", "structure": {"cell": {"a": 3.301, "c": 20.304}, "sites": [["W", "1a", 0, 0, 0], ["W", "1b", "1/3", "2/3", 0.3237], ["Mo", "1a", 0, 0, 0.6469], ["Se", "1a", 0, 0, 0.2417], ["Se", "1a", 0, 0, 0.4057], ["Se", "1b", "1/3", "2/3", 0.082], ["Se", "1b", "1/3", "2/3", 0.5652], ["Se", "1b", "1/3", "2/3", 0.7286], ["Se", "1b", "1/3", "2/3", 0.918]], "relaxed_in": "r²SCAN+rVV10", "starting_structure": "a calculated one from the Alexandria database"}, "values": {"static_permittivity": 11.7, "electronic_permittivity": 11.5, "ionic_permittivity": 0.18, "refractive_index": 3.39, "principal_refractive_indices": [2.366, 3.803, 3.803], "birefringence": 1.437, "reflectance_below_the_gap": 0.297, "electronic_polarisability_Å3_per_formula_unit": 35.6, "static_permittivity_tensor": [[14.7, 0, 0], [0, 14.7, 0], [0, 0, 5.63]], "electronic_permittivity_tensor": [[14.5, 0, 0], [0, 14.5, 0], [0, 0, 5.6]], "born_charges_e": [{"site": "W1", "mean": -0.87, "tensor": [[-1.06, 0, 0], [0, -1.06, 0], [0, 0, -0.49]]}, {"site": "W2", "mean": -0.9, "tensor": [[-1.08, 0, 0], [0, -1.08, 0], [0, 0, -0.53]]}, {"site": "Mo", "mean": -1.27, "tensor": [[-1.61, 0, 0], [0, -1.61, 0], [0, 0, -0.58]]}, {"site": "Se1", "mean": 0.45, "tensor": [[0.54, 0, 0], [0, 0.54, 0], [0, 0, 0.26]]}, {"site": "Se2", "mean": 0.44, "tensor": [[0.54, 0, 0], [0, 0.54, 0], [0, 0, 0.25]]}, {"site": "Se3", "mean": 0.44, "tensor": [[0.53, 0, 0], [0, 0.53, 0], [0, 0, 0.25]]}, {"site": "Se4", "mean": 0.64, "tensor": [[0.81, 0, 0], [0, 0.81, 0], [0, 0, 0.32]]}, {"site": "Se5", "mean": 0.63, "tensor": [[0.81, 0, 0], [0, 0.81, 0], [0, 0, 0.29]]}, {"site": "Se6", "mean": 0.43, "tensor": [[0.53, 0, 0], [0, 0.53, 0], [0, 0, 0.23]]}], "infrared_active_frequencies_cm-1": [5, 19, 30, 34, 169, 175, 175, 245, 248, 248, 252, 254, 287, 308, 310, 355], "permittivity_that_each_adds": [0.0, 0.0, 0.0, 0.0, 0.0, 0.0, 0.0, 0.0, 0.03, 0.04, 0.0, 0.0, 0.09, 0.01, 0.0, 0.0], "other_optical_frequencies_cm-1": [], "highest_polar_longitudinal_frequency_cm-1": 355}, "ground_state": {"method": "r²SCAN+rVV10", "program": "dft", "energy_above_hull_meV_per_atom": 11, "magnetic_order": "none"}, "notes_on_the_results": {"notes": ["The least direct gap is only 1.34 eV in r²SCAN+rVV10, whose gaps are usually too narrow, so the electronic permittivity and the figures that grow with it may be too large. In our tests r²SCAN's ε∞ was 7% above measurement in GaAs, but 29% in Cu₂O, whose band edge has d states.", "Of the 0.18 that the ions add to the mean permittivity, 0.09 comes from the vibration at 287 cm⁻¹ (kinetic energy 62% Mo and 38% Se), 0.04 from that at 248 cm⁻¹ (54% Se and 46% W) and 0.03 from that at 248 cm⁻¹ (54% Se and 46% W). The polar vibrations' mean frequency, weighted by what each adds and taken over inverse squares, is 270 cm⁻¹. That leaves out those under 248 cm⁻¹, which together add under 0.01.", "The lowest optical vibration's kinetic energy is 55% Se, 26% W and 19% Mo, and the highest one's 62% Mo and 38% Se.", "The lowest frequency is too near zero to tell whether the crystal would distort, since for such a vibration a real one under 20 cm⁻¹ can't be told from an imaginary one.", "In this method a strain lowers the structure's energy, so it is mechanically unstable, and these values are for it undistorted.", "The remaining notes are on the crystal's structure and ground state.", "The crystal lies 11 meV per atom above another structure of this formula, one from our own calculations in space group Cmcm."]}, "run_times": {"this_property": ["r²SCAN+rVV10 finite-difference Γ-point phonons with their ground state (9 atoms, 144 k-points): 47 s on 16 vCPUs (AMD EPYC).", "r²SCAN DFPT permittivity and Born charges with their ground state (9 atoms, 144 k-points, further k-points of its own for the field's response): 27 s on 16 vCPUs (AMD EPYC).", "Together these used 20 vCPU-minutes."]}}